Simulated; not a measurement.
{"formula": "RbPbVBr6", "space_group": "C2", "property": "magnetic ordering temperature, exchange couplings and magnons", "method": {"name": "r²SCAN+U+rVV10 (U = 1 eV on V) fit to collinear orders' energies, with a classical Monte Carlo", "program": "The DFT code and UppASD 6.0.2", "known_error": "On oxides and fluorides with a U it was mostly too low, and came within a quarter of the measured ordering temperature for 7 of 9 in our first test but only 1 of 11 in a second, where it gave 0.1 to 2 times the measured one, and it was far too high for a ferromagnetic iodide."}, "notes": ["These values belong to the calculated collinear order, which may well not be the real one, and another order would have others.", "The couplings are from the energies of collinear orders, with the relaxed crystal held. 12 runs were made, in cells of up to 36 atoms. The k-meshes have 9 to 18 points.", "The model leaves out anisotropy, which can hold a collinear order against a small gain.", "The Curie–Weiss temperature is much rougher than an ordering temperature, and can have the wrong sign where couplings compete.", "A coupling's neighbours are the number of such pairs that an atom of its first site has, on average.", "With the same couplings, quantum spins S would have mean-field and Curie–Weiss temperatures (S + 1)/S times as large as these classical ones.", "With a U the couplings and magnons may still be too strong. Classical spins order too low, which can hide that in the temperature.", "The values leave out spin–orbit coupling.", "The remaining notes are on the crystal's structure and ground state.", "The crystal's structure is within 0.1 Å of space group P312.", "In our tests on five chlorides and bromides, the gap in r²SCAN with a U was up to 1.5 eV too narrow.", "r²SCAN+U+rVV10 can choose the wrong magnetic order, or give one to a crystal that really has none.", "With a U, an order of the d orbitals can distort a crystal far more than it really does."], "caution": "Some of these results are doubtful; see the notes after them.", "structure": {"cell": {"a": 7.3, "b": 12.741, "c": 6.986, "beta": 90.02}, "sites": [["Rb", "2a", 0, 0, 0], ["Pb", "2b", 0, 0.6653, 0.5], ["V", "2b", 0, 0.333, 0.5], ["Br", "4c", 0.1288, 0.477, 0.7192], ["Br", "4c", 0.1489, 0.1955, 0.7178], ["Br", "4c", 0.2178, 0.8273, 0.7168]], "relaxed_in": "r²SCAN+U+rVV10 (U = 1 eV on V)", "starting_structure": "a calculated one from the Alexandria database"}, "values": {"curie_temperature_K": null, "mean_field_temperature_K": null, "curie_weiss_temperature_K": 7.9, "model_keeps_the_order": false, "magnon_bandwidth_meV": null, "mean_spins_with_what_they_induce_μB": {"V": 2.0}, "chief_couplings": [{"pair": "V–V", "distance_Å": 6.99, "neighbours": 2, "J_meV": -0.05}, {"pair": "V–V", "distance_Å": 7.3, "neighbours": 2, "J_meV": 0.25}, {"pair": "V–V", "distance_Å": 7.34, "neighbours": 4, "J_meV": 0.41}]}, "ground_state": {"method": "r²SCAN+U+rVV10", "program": "dft", "energy_above_hull_meV_per_atom": 65, "magnetic_order": "ferromagnetic", "kind_of_order_is_decided_in_this_method": false}, "notes_on_the_results": {"notes": ["They are fitted to E = −Σ J e·e over pairs of unit vectors, so a positive J favours parallel spins. There are 3 couplings, out to 7.3 Å, which take in those of longer bonds. The fit misses the energies by 0.02 meV per spin, where those energies span 1.7 meV per spin. One of the orders lies 0.09 meV per spin below the calculated order.", "All of one atom's couplings add up to: V +2.05 meV.", "Cooled in UppASD, the model ends in another collinear order, 0.09 meV per spin below this order. That gain is 8.3% of the cooled state's energy. In that state the V–V pairs at 6.99 Å that are parallel in this order have a mean cosine of −1.00.", "In a classical Monte Carlo (UppASD) the cooled state orders at 5.5 K, against 8.7 K in mean field. Since that state isn't the collinear order that was calculated, neither of its temperatures is given as a value.", "The remaining notes are on the crystal's structure and ground state.", "The crystal's relaxation began in space group P312 with 9 atoms in the primitive cell, and didn't keep that symmetry.", "The magnetic order is undecided, since the lowest states are too close to rank with confidence.", "The gap depends on the order: in r²SCAN+U+rVV10 and on the same k-points, another state, with opposed spins and no net moment, has a gap that is 0.07 eV wider."]}, "run_times": {"this_property": ["r²SCAN+U+rVV10 single point, 12 runs (spin-polarised): from 7 s (18 atoms, 16 k-points) to 47 s (36 atoms, 9 k-points) on 16 vCPUs, summing to 4.5 min.", "UppASD, classical Heisenberg Monte Carlo temperature scan with the model's ground state (1 spin and 4 couplings per cell, supercells of some thousands of spins): 26 s on 16 vCPUs (AMD EPYC).", "Together these used 78 vCPU-minutes."]}}